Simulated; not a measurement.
{"formula": "InSnF4", "space_group": "P-1", "property": "refractive index and optical absorption", "method": {"name": "r²SCAN by independent particles, moved to HSE06's gap, without excitons, local fields, phonons or spin–orbit coupling", "program": "dft", "known_error": "In our tests on 54 crystals with direct gaps over 1.2 eV, it missed the refractive index measured below the gap by 3% on average, while Abbe numbers were about a quarter too high, and absorption near the edge was often only half the measured."}, "notes": ["The onsets share the error of HSE06's gap. In our tests on 31 oxides and halides of Zn, Cd, Ga, In, Ge, Sn or Sb, HSE06's gap was nearly always narrower than the measured one, by 0.55 eV on average.", "Coordinates of k are in the reciprocal axes of the conventional cell.", "The remaining notes are on the crystal's structure and ground state.", "The gap of a halide in r²SCAN is typically 25 to 35% too narrow, by our tests."], "values": {"refractive_index_at_long_wavelengths": 1.85, "electronic_permittivity": 3.41, "refractive_index_at_589_nm": 1.94, "refractive_index_at_589_nm_by_polarisation": {"at 46° from a": 1.87, "at 12° from c": 1.93, "at 46° from b": 2.01}, "birefringence_at_long_wavelengths": 0.095, "birefringence_at_589_nm": 0.145, "abbe_number": 11, "onset_of_direct_absorption_at_1_per_μm_eV": 3.19, "onset_above_band_gap_eV": 0.36, "onset_of_direct_absorption_at_10_per_μm_eV": 3.47, "direct_absorption_at_589_nm_per_μm": 0, "efficiency_of_an_ideal_solar_cell_0.5_μm_thick_by_direct_absorption_percent": 2.5}, "structure": {"cell": {"a": 5.456, "b": 6.202, "c": 7.318, "alpha": 108.04, "beta": 109.9, "gamma": 89.62}, "sites": [["In", "2i", 0.2447, 0.7127, 0.499], ["Sn", "1a", 0, 0, 0], ["Sn", "1e", 0.5, 0.5, 0], ["F", "2i", 0.023, 0.9467, 0.7265], ["F", "2i", 0.1803, 0.4693, 0.6807], ["F", "2i", 0.1921, 0.3083, 0.0917], ["F", "2i", 0.3374, 0.8709, 0.0871]], "relaxed_in": "r²SCAN", "starting_structure": "a calculated one from the Alexandria database"}, "ground_state": {"method": "r²SCAN", "program": "dft", "energy_above_hull_meV_per_atom": 139, "magnetic_order": "none"}, "notes_on_the_results": {"notes": ["Every transition is moved up by 0.53 eV, which makes the least direct gap 3.19 eV, as in HSE06. The band gap in HSE06 is 2.83 eV, and without phonons nothing is absorbed between the two.", "The transition across r²SCAN's least direct gap, at a point near k = (0.2, 0.09, 0.2), is weak: its Kane energy 2|p|²/m is 0.55 eV, as a mean over polarisations. The first transition at that point whose mean Kane energy is 1 eV or more lies 0.99 eV higher.", "Some polarisation reaches 1 per μm at 3.19 eV, and at 3.39 eV all of them do, a spread of 0.20 eV. The first polarisation lies at 43° from a and the last at 56° from a, 88° apart.", "Up to 10 eV, the mean ε₂, smoothed by 0.1 eV, has a peak of 4.6 at 4.9 eV.", "Sunlight (AM1.5G) offers 2.9 mA/cm² above the band gap of 2.83 eV, of which a film 500 nm thick on a mirror, with no reflection at its front, absorbs 1.1 by direct transitions. With only the radiative loss of a perfect absorber with that gap, a film's efficiency would be 2.5%. With so indirect a gap a real film also absorbs with a phonon's help, as silicon does, and could be far more efficient."]}, "run_times": {"this_property": ["HSE06 single point with band energies (12 atoms, 48 k-points, bands at 7 k-points): 17 s on 16 vCPUs (AMD EPYC).", "r²SCAN single point with independent-particle optics (12 atoms, 84 k-points, 99 bands, k·p interpolation between the k-points): 41 s on 4 vCPUs (AMD EPYC).", "r²SCAN single point with independent-particle optics (12 atoms, 84 k-points, 1 k-point for the optics, 22 empty bands): 19 s on 4 vCPUs (AMD EPYC).", "Together these used 8.5 vCPU-minutes."]}}